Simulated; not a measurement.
{"material": "amorphous SiO₂/largely crystalline HfO₂ with an oxide layer of 75% In and 25% Mg", "family": "dipole layers between amorphous silica and largely crystalline hafnia", "design": {"dopant": "Mg", "codopant": "In", "share": 75}, "added_cations_1e14_per_cm2": {"In": 5.44, "Mg": 1.81}, "method": "Learned potentials made this structure. NEP89 quenched the two films, and PET-MAD relaxed them, and then, with every mass set to 25 u, melted the middle of the stack at 5000 K, held it at 3200 K for 4.5 ps, cooled it to 1400 K in 9 ps and then to 100 K, and relaxed it. r²SCAN at 500 eV (PAW, Γ point, dipole correction) then relaxed it for up to 12 steps, towards 0.12 eV/Å. Atoms tagged 0 stayed where the potentials put them, and those tagged 2 moved as one body. The undoped stacks' and crystalline oxides' values were calculated beforehand in the DFT code, with the same PAW files. A threshold shift is the vacuum step of a blank, which is the same stack with a layer of HfO₂, less this stack's.", "check_against_measurements": "This method missed its check: for six elements, differences between mean shifts were 0.32 V off, where 0.25 was allowed and predicting no change gives 0.44. That supports a large change's direction, and not its size. The other quantities are unchecked. No measured shift was compared for In.", "limits": "There is no silicon channel, gate metal or fixed charge, and the layer was put at the interface by hand. The potentials have no explicit long-range electrostatics. PET-MAD's energies favour large dipoles more than r²SCAN's do, so it probably exaggerates differences between layers. The slab's free faces can set its gap. The melt's height is fixed by an assumed volume for each oxide, which the added thickness mostly repeats.", "note": "This is one small glass. Its step scatters from glass to glass by 0.6 to 1.2 V, depending on the layer, so only the mean of many is a prediction. A state's shares are as the DFT code divides it among the atoms, and another division would give other shares.", "zero_of_the_shifts": "The blank only adds HfO₂ to HfO₂, which should shift nothing, yet its vacuum step lies 0.26 ± 0.05 V from that of the stack with no layer, for an unknown cause. So the zero of these shifts is unsure by about that much, and those from the blank were mostly more negative than the measured ones.", "threshold_shift_of_all_cells_V": {"mean": -0.276, "standard_error": 0.065, "cells": 128, "mean_from_the_stack_with_no_layer": -0.012}, "r2SCAN": {"vacuum_step_hafnia_less_silica_eV": -1.675, "slab_gap_eV": 3.15, "highest_filled_state_shares": {"O": 0.96, "Si": 0.02, "Hf": 0.02, "In": 0.01, "Mg": 0.0}, "lowest_empty_state_shares": {"O": 0.55, "Si": 0.04, "Hf": 0.04, "In": 0.35, "Mg": 0.01}, "threshold_shift_V": -0.71, "largest_force_left_eV_per_angstrom": 0.268, "dopants": {"In": {"effective_coordination_number": 4.78, "oxygen_bond_angstrom": 2.116, "share_of_its_oxygens_on_Si": 0.54, "share_of_its_oxygens_on_Hf": 0.54}, "Mg": {"effective_coordination_number": 4.61, "oxygen_bond_angstrom": 2.076, "share_of_its_oxygens_on_Si": 0.7, "share_of_its_oxygens_on_Hf": 0.5}}, "Si_O_Si_bridges": 40, "oxygens_on_one_Si": 16, "O_O_bonds": 0}, "structure_from_the_learned_potentials": {"cell_angstrom": [10.5, 10.5, 29.0], "elements": "O Si Si Si O O O Si O O O Si Si O Si O Si Si Si O Si O O Si O O O Si Si O O O O O Si O O Si O O Si O O O O Si O O Si O O O O Si O Si O O O Si Si O O Si O O O O O O O O Hf O O Hf O O O O Hf O O Hf Hf O Hf O O O Hf O Hf O O O O O Hf O Hf O O O Hf O O Hf O O Hf Hf O O Hf O O O O Hf Hf O O O O Hf O Hf O O Hf O O O Hf O O O Hf O Hf O O Hf In Mg In O Mg O O In O O In O In O O O In O O", "tags": "1110001111100100011011100101100111000101100000110010101100000111001000012121221112122112221111122121211122121111212222112211112222121122222211211111111111111111111", "positions_angstrom": [[2.834, 2.023, 11.866], [3.549, 3.493, 11.672], [6.349, 7.435, 9.368], [1.159, 3.825, 6.153], [6.919, 7.622, 6.169], [6.469, 1.469, 6.39], [10.026, 4.115, 10.097], [8.908, 3.448, 11.097], [9.599, 9.996, 12.695], [7.6, 0.482, 11.344], [1.688, 8.841, 16.04], [8.874, 3.632, 6.479], [10.361, 4.846, 8.654], [1.95, 10.344, 13.375], [3.841, 4.795, 5.957], [1.033, 4.197, 7.74], [7.846, 0.888, 7.068], [7.114, 1.274, 10.014], [4.698, 10.035, 10.072], [4.77, 3.497, 5.558], [9.133, 5.447, 13.343], [9.871, 0.791, 10.258], [6.218, 1.637, 16.324], [8.081, 8.376, 7.053], [1.217, 0.791, 8.39], [8.266, 4.644, 12.106], [1.856, 8.238, 7.571], [1.565, 5.414, 13.375], [0.557, 10.456, 9.595], [8.982, 2.022, 6.772], [10.392, 9.069, 9.023], [5.01, 3.641, 12.355], [5.519, 8.646, 10.074], [8.873, 4.696, 14.765], [2.26, 1.358, 7.287], [3.602, 4.779, 7.556], [3.718, 9.927, 8.781], [9.178, 0.673, 11.736], [2.317, 4.683, 5.365], [7.616, 2.841, 10.266], [2.599, 0.377, 11.972], [7.567, 8.204, 8.612], [1.594, 2.268, 6.139], [10.159, 4.002, 5.527], [4.715, 6.122, 5.636], [6.066, 3.047, 6.441], [2.611, 4.666, 12.368], [5.535, 0.936, 9.892], [0.318, 7.854, 8.046], [0.245, 6.421, 8.82], [1.608, 10.284, 10.809], [8.157, 9.908, 6.512], [4.9, 3.519, 18.059], [4.162, 3.597, 8.499], [9.389, 2.286, 12.152], [5.933, 6.412, 15.211], [7.372, 3.883, 5.917], [3.384, 2.216, 8.1], [7.768, 0.681, 8.653], [3.17, 9.232, 7.404], [5.41, 7.195, 6.645], [3.832, 3.868, 10.072], [6.748, 6.38, 10.483], [5.598, 0.362, 15.448], [5.585, 6.609, 8.16], [2.811, 0.039, 6.511], [3.996, 10.165, 11.527], [9.612, 7.793, 6.926], [8.996, 4.578, 7.801], [4.389, 8.449, 6.713], [5.712, 3.369, 8.013], [4.368, 6.621, 15.064], [4.388, 0.033, 23.207], [1.58, 4.895, 14.97], [5.86, 0.034, 21.822], [6.213, 8.707, 17.802], [3.095, 8.791, 23.579], [8.38, 7.032, 21.627], [10.134, 0.041, 17.675], [6.589, 6.292, 13.705], [0.916, 1.868, 18.12], [8.384, 3.533, 21.628], [2.206, 0.214, 17.828], [4.388, 3.534, 23.209], [6.972, 5.286, 22.113], [7.363, 8.808, 19.901], [0.755, 5.268, 18.313], [5.855, 7.035, 21.819], [0.289, 1.783, 23.63], [0.288, 8.785, 23.632], [5.963, 1.769, 18.416], [8.88, 2.155, 15.544], [6.048, 5.274, 18.336], [9.809, 1.82, 19.472], [0.11, 4.958, 12.828], [3.135, 0.035, 21.621], [5.536, 8.782, 23.635], [4.9, 7.258, 18.294], [9.64, 3.533, 23.21], [2.227, 8.691, 19.667], [1.722, 5.288, 22.108], [1.949, 1.843, 19.945], [9.171, 7.063, 13.293], [10.125, 3.704, 17.605], [1.725, 1.786, 22.106], [0.604, 7.037, 21.817], [7.245, 5.169, 19.99], [6.975, 1.784, 22.115], [5.279, 10.256, 18.798], [5.099, 9.633, 16.367], [8.772, 7.135, 19.508], [8.68, 3.537, 19.487], [5.86, 3.535, 21.822], [7.434, 6.928, 18.1], [1.724, 8.786, 22.105], [0.609, 0.035, 21.816], [0.287, 5.285, 23.632], [5.533, 5.285, 23.635], [10.306, 7.095, 17.952], [3.44, 3.52, 19.524], [9.638, 7.034, 23.209], [8.386, 0.028, 21.629], [1.955, 5.346, 19.978], [6.256, 5.142, 16.192], [2.291, 6.608, 17.706], [8.73, 10.491, 19.503], [3.133, 3.536, 21.625], [9.643, 0.032, 23.208], [8.346, 5.286, 23.583], [8.349, 1.786, 23.584], [0.882, 8.898, 17.993], [3.093, 5.29, 23.578], [9.952, 8.892, 19.646], [4.546, 1.892, 19.869], [6.974, 8.784, 22.112], [3.128, 7.044, 21.623], [0.608, 3.536, 21.817], [3.096, 1.787, 23.578], [4.385, 7.036, 23.207], [5.537, 1.784, 23.635], [3.319, 6.878, 19.469], [7.621, 10.373, 17.757], [8.346, 8.784, 23.585], [8.684, 0.296, 16.041], [6.16, 5.23, 11.986], [7.425, 3.505, 15.934], [2.508, 6.966, 15.598], [4.521, 5.273, 19.786], [0.438, 8.878, 13.645], [7.323, 1.738, 19.938], [2.07, 3.609, 18.039], [2.502, 0.275, 15.432], [7.035, 10.341, 14.731], [1.67, 7.038, 13.597], [0.025, 3.45, 15.391], [9.786, 5.262, 19.712], [7.9, 8.418, 14.155], [1.15, 1.794, 15.998], [7.39, 3.507, 17.973], [6.743, 7.731, 15.782], [3.408, 0.125, 19.546], [4.304, 0.849, 14.637], [9.555, 9.265, 15.191]]}, "structure_after_r2SCAN": {"cell_angstrom": [10.5, 10.5, 29.0], "elements": "O Si Si Si O O O Si O O O Si Si O Si O Si Si Si O Si O O Si O O O Si Si O O O O O Si O O Si O O Si O O O O Si O O Si O O O O Si O Si O O O Si Si O O Si O O O O O O O O Hf O O Hf O O O O Hf O O Hf Hf O Hf O O O Hf O Hf O O O O O Hf O Hf O O O Hf O O Hf O O Hf Hf O O Hf O O O O Hf Hf O O O O Hf O Hf O O Hf O O O Hf O O O Hf O Hf O O Hf In Mg In O Mg O O In O O In O In O O O In O O", "tags": "1110001111100100011011100101100111000101100000110010101100000111001000012121221112122112221111122121211122121111212222112211112222121122222211211111111111111111111", "positions_angstrom": [[2.897, 2.047, 11.773], [3.661, 3.49, 11.632], [6.362, 7.424, 9.356], [1.159, 3.825, 6.153], [6.919, 7.622, 6.169], [6.469, 1.469, 6.39], [10.139, 4.041, 10.058], [9.024, 3.407, 11.061], [9.724, 9.965, 12.568], [7.64, 0.474, 11.34], [2.312, 8.891, 15.775], [8.874, 3.632, 6.479], [10.361, 4.846, 8.654], [2.116, 10.412, 13.302], [3.841, 4.795, 5.957], [1.033, 4.197, 7.74], [7.846, 0.888, 7.068], [7.138, 1.277, 10.014], [4.741, 10.033, 10.03], [4.77, 3.497, 5.558], [9.203, 5.56, 13.266], [9.88, 0.807, 10.196], [6.598, 1.834, 16.033], [8.081, 8.376, 7.053], [1.217, 0.791, 8.39], [8.463, 4.634, 12.004], [1.856, 8.238, 7.571], [1.74, 5.516, 13.249], [0.568, 10.448, 9.573], [8.982, 2.022, 6.772], [10.392, 9.069, 9.023], [5.132, 3.551, 12.306], [5.548, 8.645, 10.055], [9.162, 4.806, 14.716], [2.26, 1.358, 7.287], [3.602, 4.779, 7.556], [3.718, 9.927, 8.781], [9.226, 0.676, 11.675], [2.317, 4.683, 5.365], [7.678, 2.831, 10.278], [2.673, 0.416, 11.871], [7.567, 8.204, 8.612], [1.594, 2.268, 6.139], [10.159, 4.002, 5.527], [4.715, 6.122, 5.636], [6.066, 3.047, 6.441], [2.762, 4.684, 12.295], [5.561, 0.948, 9.883], [0.318, 7.854, 8.046], [0.245, 6.421, 8.82], [1.618, 10.29, 10.789], [8.157, 9.908, 6.512], [5.602, 3.645, 17.795], [4.162, 3.597, 8.499], [9.488, 2.25, 12.126], [6.467, 6.468, 14.906], [7.372, 3.883, 5.917], [3.384, 2.216, 8.1], [7.768, 0.681, 8.653], [3.17, 9.232, 7.404], [5.41, 7.195, 6.645], [3.914, 3.902, 10.056], [6.792, 6.383, 10.465], [6.123, 0.501, 15.179], [5.585, 6.609, 8.16], [2.811, 0.039, 6.511], [4.038, 10.155, 11.471], [9.612, 7.793, 6.926], [8.996, 4.578, 7.801], [4.389, 8.449, 6.713], [5.712, 3.369, 8.013], [4.928, 6.69, 14.504], [5.155, 0.147, 22.859], [1.906, 5.088, 14.863], [6.627, 0.148, 21.474], [6.894, 8.831, 17.476], [3.862, 8.904, 23.231], [9.147, 7.146, 21.28], [10.787, 0.126, 17.392], [7.234, 6.015, 13.513], [1.576, 1.999, 17.796], [9.151, 3.647, 21.281], [2.87, 0.348, 17.458], [5.155, 3.648, 22.862], [7.739, 5.4, 21.766], [8.088, 8.916, 19.543], [1.475, 5.366, 17.94], [6.622, 7.148, 21.472], [1.056, 1.897, 23.282], [1.056, 8.899, 23.284], [6.649, 1.868, 18.124], [9.326, 2.246, 15.253], [6.73, 5.414, 18.055], [10.52, 1.92, 19.166], [0.266, 5.008, 12.823], [3.902, 0.148, 21.273], [6.303, 8.896, 23.287], [5.612, 7.389, 17.995], [10.407, 3.647, 22.862], [2.934, 8.806, 19.333], [2.489, 5.402, 21.76], [2.671, 1.946, 19.596], [9.502, 7.155, 13.084], [10.776, 3.78, 17.341], [2.492, 1.899, 21.759], [1.371, 7.151, 21.469], [8.019, 5.335, 19.649], [7.742, 1.898, 21.767], [5.988, 10.334, 18.543], [5.697, 9.762, 16.12], [9.482, 7.216, 19.148], [9.399, 3.653, 19.127], [6.627, 3.648, 21.475], [8.149, 7.059, 17.719], [2.491, 8.9, 21.758], [1.376, 0.149, 21.468], [1.054, 5.399, 23.285], [6.3, 5.399, 23.288], [11.02, 7.195, 17.616], [4.14, 3.634, 19.179], [10.405, 7.148, 22.862], [9.153, 0.142, 21.281], [2.675, 5.45, 19.616], [6.666, 5.27, 15.977], [3.032, 6.685, 17.362], [9.427, 10.6, 19.175], [3.9, 3.65, 21.278], [10.41, 0.145, 22.861], [9.113, 5.4, 23.235], [9.116, 1.9, 23.236], [1.549, 8.986, 17.699], [3.86, 5.404, 23.231], [10.653, 8.986, 19.332], [5.24, 1.989, 19.549], [7.74, 8.898, 21.765], [3.895, 7.157, 21.276], [1.374, 3.65, 21.469], [3.863, 1.901, 23.23], [5.152, 7.15, 22.86], [6.304, 1.898, 23.288], [4.025, 6.989, 19.131], [8.248, 10.59, 17.43], [9.113, 8.897, 23.238], [9.399, 0.393, 15.78], [6.326, 5.086, 11.879], [7.815, 3.566, 15.649], [3.122, 7.058, 15.248], [5.232, 5.402, 19.486], [0.808, 8.825, 13.457], [8.052, 1.85, 19.615], [2.763, 3.695, 17.683], [3.021, 0.368, 15.188], [7.607, 10.551, 14.528], [1.996, 7.125, 13.351], [0.395, 3.571, 15.123], [10.533, 5.37, 19.361], [8.383, 8.686, 13.834], [1.587, 1.882, 15.677], [8.054, 3.62, 17.658], [7.241, 7.825, 15.389], [4.094, 0.234, 19.183], [4.814, 0.849, 14.31], [10.094, 9.246, 15.014]]}, "run_times": ["melt and quench of 2 cells with the learned potential PET-MAD, 64 runs (163 atoms): 2,043 to 5,865 s each on 4 vCPUs (AMD EPYC, Intel Xeon).", "r²SCAN relaxation, 128 runs (163 atoms): 87 to 713 s each on 16 vCPUs (AMD EPYC, Intel Xeon).", "HSE06 single point, 4 runs (163 atoms): 634 to 851 s each on 16 vCPUs (AMD EPYC, Intel Xeon)."]}